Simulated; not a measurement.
{"formula": "YbAlAsO", "space_group": "Pmc2_1", "property": "spin–orbit splittings at the band edges", "method": {"name": "r²SCAN with spin–orbit coupling", "program": "dft", "known_error": "In our tests on 11 semiconductors with no atom heavier than tellurium, r²SCAN's split-off energies were typically 5% under the measured ones (in Carrier and Wei, arXiv:cond-mat/0403409), while its gaps are usually too narrow, and its spin splittings have had only one test against measurement (Sakano et al., arXiv:1205.3005)."}, "notes": ["The bands, and so the gap, were made self-consistent with spin–orbit coupling, with no atom moved.", "The remaining notes are on the crystal's structure and ground state.", "r²SCAN binds trivalent Yb too weakly, by about 0.6 eV for each Yb atom beyond its usual error, and divalent YbCl₂ by 0.4, in our tests against measurement.", "r²SCAN puts ytterbium's filled 4f states too high, so the real gap may be much wider than r²SCAN's.", "With spin–orbit coupling a gap in r²SCAN is usually too narrow, so it needn't be nearer the real one than the gap without."], "structure": {"cell": {"a": 4.132, "b": 6.661, "c": 5.725}, "sites": [["Yb", "2a", 0, 0.2204, 0], ["Al", "2b", 0.5, 0.3867, 0.3863], ["As", "2a", 0, 0.2191, 0.5023], ["O", "2b", 0.5, 0.3853, 0.0619]], "relaxed_in": "r²SCAN", "starting_structure": "a calculated one from the Open Quantum Materials Database"}, "values": {"r²SCAN_gap_without_the_coupling_eV": 0.16, "r²SCAN_gap_with_the_coupling_eV": 0.0}, "ground_state": {"method": "r²SCAN", "program": "dft", "energy_above_hull_meV_per_atom": 157, "magnetic_order": "none"}, "notes_on_the_results": {"notes": ["With the coupling any gap is under 0.05 eV in this functional, so there are no band edges to tell of.", "The remaining notes are on the crystal's structure and ground state.", "Spin–orbit coupling takes the ground state's density of states at the Fermi level from 0.00 to 1.44 per eV per atom."]}, "run_times": {"this_property": ["r²SCAN+SOC single point with band energies (8 atoms, 90 k-points, with a search for the band edges over many further k-points): 36 s on 16 vCPUs (Intel Xeon)."]}}